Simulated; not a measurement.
{"formula": "LaAgTa2O7", "space_group": "I-4m2", "property": "orbital make-up of the electronic states", "method": {"name": "r²SCAN, with Löwdin's projections of the states", "program": "our DFT code", "known_error": "In our tests on 61 crystals, our DFT code and VASP agreed within 0.05 eV on a centre and 1 point on a share nine times in ten, but another choice of orbitals often changes a share by 10 to 60% of itself, and typically moves a centre by 0.1 eV, or by 0.3 for an early metal's d and 0.7 for a metal's p."}, "notes": ["Our DFT code projects the states on free atoms' orbitals, made orthogonal by Löwdin's method, and our own script averages over energy, so counts and shares are approximate.", "A shell's centre is the mean energy of the middle 80% of its filled states, over all its element's atoms, and its marks are the means around their 10% and 90% points. Its count includes its share of the bonds, so a formally empty shell has one too.", "What a shell has below the lowest energy that is counted, as in the 2s bands of N, O and F, is left out, so its count can be short.", "Energies are from the valence-band top, and states are counted down to −12 eV. A shell may have gaps between its marks, so its centre is a mean and needn't be a level. Weight in a distant band can pull a mark far out, and the centre too.", "The shares of the highest filled and the lowest empty state are means over any states that are degenerate with them. Those within 0.3 eV can differ, since a flatter band nearby can outweigh that state.", "The rest of the states lies in shells that aren't named, such as most elements' outer s, or in no orbital, as between the atoms. Most metals' empty p shells aren't projected on, so their neighbours' counts and shares take in part of that weight.", "The d shell of La is wide enough to take in part of the neighbours' states, so its weight in the filled states can be too high.", "The f shell of La is empty in the free atom, so its count is mixed in from other states, and its weight in the filled states depends much on the projection.", "r²SCAN puts the empty f levels of La too low, so their share of the lowest empty states can be too high.", "These states are calculated without spin–orbit coupling, which would split Ta 5d.", "The remaining notes are on the crystal's structure and ground state.", "r²SCAN puts Cu's and Ag's filled d levels too high, so such a compound's gap is typically 0.8 to 1.5 eV too narrow, and can close.", "With spin–orbit coupling a gap in r²SCAN is usually too narrow, so it needn't be nearer the real one than the gap without."], "structure": {"cell": {"a": 3.886, "c": 21.496}, "sites": [["Ag", "2a", 0, 0, 0], ["La", "2c", 0, 0.5, 0.25], ["Ta", "4f", 0, 0.5, 0.6446], ["O", "2d", 0, 0.5, 0.75], ["O", "4e", 0, 0, 0.1637], ["O", "4e", 0, 0, 0.3352], ["O", "4f", 0, 0.5, 0.5613]], "relaxed_in": "r²SCAN", "starting_structure": "a calculated one from the Materials Project"}, "values": {"filled_shells": {"Ag 4d": {"electrons_per_atom": 9.9, "centre_eV": -0.92, "lower_mark_eV": -3.1, "upper_mark_eV": -0.1}, "La 5d": {"electrons_per_atom": 1.1, "centre_eV": -3.72, "lower_mark_eV": -5.7, "upper_mark_eV": -1.7}, "La 4f": {"electrons_per_atom": 0.2, "centre_eV": -2.63, "lower_mark_eV": -5.1, "upper_mark_eV": -1.2}, "Ta 5d": {"electrons_per_atom": 2.3, "centre_eV": -4.73, "lower_mark_eV": -6.2, "upper_mark_eV": -2.1}, "O 2p": {"electrons_per_atom": 4.9, "centre_eV": -3.36, "lower_mark_eV": -5.7, "upper_mark_eV": -1.3}}, "shares_within_0.3_eV_of_the_valence_band_top_percent": {"Ag 4d": 69, "O 2p": 24, "Ta 5d": 4, "the rest": 2}, "shares_within_0.3_eV_of_the_conduction_band_bottom_percent": {"Ta 5d": 91, "La 4f": 3, "La 5d": 3, "O 2p": 2, "the rest": 1}, "shares_of_the_highest_filled_state_percent": {"Ag 4d": 67, "O 2p": 25, "Ta 5d": 7, "the rest": 1}, "shares_of_the_lowest_empty_state_percent": {"Ta 5d": 94, "La 5d": 6}}, "ground_state": {"method": "r²SCAN", "program": "our DFT code", "energy_above_hull_meV_per_atom": 57, "magnetic_order": "none"}, "run_times": {"this_property": ["Our DFT code, r²SCAN single point with density of states (11 atoms, 7×7×7 k-mesh, 15×15×15 k-mesh for the density of states): 33 s on 16 vCPUs (AMD EPYC)."]}}